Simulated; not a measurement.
{"formula": "Cs2Rb2P2O7", "space_group": "C2/m", "property": "spin–orbit splittings at the band edges", "method": {"name": "r²SCAN with spin–orbit coupling", "program": "dft", "known_error": "In our tests on 11 semiconductors with no atom heavier than tellurium, r²SCAN's split-off energies were typically 5% under the measured ones (in Carrier and Wei, arXiv:cond-mat/0403409), while its gaps are usually too narrow, and its spin splittings have had only one test against measurement (Sakano et al., arXiv:1205.3005)."}, "notes": ["The bands, and so the gap, were made self-consistent with spin–orbit coupling, with no atom moved.", "The crystal has an inversion, which with time reversal keeps every level twofold, so no band's spins are split.", "Coordinates of k are in the reciprocal axes of the conventional cell.", "The remaining notes are on the crystal's structure and ground state.", "The gap in r²SCAN is typically 20 to 30% too narrow, by our tests."], "caution": "The crystal's structure or ground state is in some doubt; see the notes after the results.", "structure": {"cell": {"a": 10.404, "b": 6.699, "c": 7.393, "beta": 105.57}, "sites": [["Cs", "2a", 0, 0, 0], ["Cs", "2c", 0, 0, 0.5], ["Rb", "4i", 0.3282, 0, 0.2992], ["P", "4i", 0.3753, 0, 0.8085], ["O", "2b", 0, 0.5, 0], ["O", "4i", 0.249, 0, 0.8732], ["O", "8j", 0.1057, 0.3123, 0.2986]], "relaxed_in": "r²SCAN", "starting_structure": "a calculated one from the Open Quantum Materials Database"}, "values": {"r²SCAN_gap_without_the_coupling_eV": 5.2, "r²SCAN_gap_with_the_coupling_eV": 5.2, "valence_top_at": "near k = (0, 0, 0.46)", "conduction_bottom_at": "Γ", "valence_spin_splitting_meV": 0, "valence_spin_splitting_coefficient_α_eV_Å": 0, "conduction_spin_splitting_meV": 0, "conduction_spin_splitting_coefficient_α_eV_Å": 0}, "ground_state": {"method": "r²SCAN", "program": "dft", "energy_above_hull_meV_per_atom": 20, "magnetic_order": "none"}, "notes_on_the_results": {"notes": ["Without the coupling, neither edge is a threefold level that lies clear of the other bands, so no split-off energy is given.", "The remaining notes are on the crystal's structure and ground state.", "Another structure of this formula, one from OQMD in space group C2/m too but with its atoms arranged differently, lies 19 meV per atom below the crystal."]}, "run_times": {"this_property": ["r²SCAN+SOC single point with band energies (13 atoms, 36 k-points, with a search for the band edges over many further k-points): 60 s on 16 vCPUs (Intel Xeon)."]}}